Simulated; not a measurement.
{"formula": "Zn(HSeO3)2·2H2O", "space_group": "P2_1/c", "property": "dielectric response", "method": {"name": "r²SCAN perturbation theory for the field, and r²SCAN+rVV10 finite displacements for the vibrations, at 0 K", "program": "dft"}, "notes": ["Harmonic stretches of bonds to H lie several per cent above the real ones.", "Any group that turns in the real crystal, and would add to the static permittivity, is held here in one orientation.", "The indices and the reflectance, at normal incidence, hold well below the gap and above the vibrations, and the polarisability is by Clausius and Mossotti's relation. A single permittivity is a mean over directions, and the single index and the reflectance follow from the mean electronic permittivity. The principal indices are listed lowest first, and the birefringence is their spread.", "Tensors have x along a and y in the plane of a and b, and a Born tensor is that of the atom at its site's listed position, with a row for each direction of the field. An element's sites are numbered in the structure's order.", "The listed frequencies are harmonic, at Γ and transverse, with each degenerate set given once. Stability away from Γ wasn't calculated.", "The remaining notes are on the crystal's structure and ground state.", "The gap in r²SCAN+rVV10 is typically 20 to 30% too narrow, by our tests."], "values": {"static_permittivity": 6.23, "electronic_permittivity": 2.95, "ionic_permittivity": 3.28, "refractive_index": 1.72, "principal_refractive_indices": [1.662, 1.729, 1.759], "birefringence": 0.097, "reflectance_below_the_gap": 0.07, "electronic_polarisability_Å3_per_formula_unit": 16.3, "static_permittivity_tensor": [[6.48, 0, -0.2], [0, 6.94, 0], [-0.2, 0, 5.26]], "electronic_permittivity_tensor": [[3.07, 0, -0.08], [0, 2.99, 0], [-0.08, 0, 2.78]], "born_charges_e": [{"site": "Zn", "mean": 2.46, "tensor": [[2.49, -0.49, -0.38], [-0.4, 2.42, -0.37], [0, 0.14, 2.45]]}, {"site": "H1", "mean": 0.67, "tensor": [[0.41, 0.07, 0.47], [-0.02, 0.32, 0.18], [0.2, 0.2, 1.28]]}, {"site": "H2", "mean": 0.59, "tensor": [[0.42, -0.07, -0.05], [-0.06, 0.72, -0.42], [0, -0.29, 0.62]]}, {"site": "H3", "mean": 0.75, "tensor": [[1.31, -0.3, 0.01], [-0.77, 0.56, -0.08], [-0.2, -0.04, 0.38]]}, {"site": "Se", "mean": 2.6, "tensor": [[3.03, 0, -0.3], [0.09, 2.96, -0.1], [-0.4, -0.2, 1.81]]}, {"site": "O1", "mean": -1.5, "tensor": [[-2.29, -0.55, -0.4], [-0.52, -0.98, 0.05], [0.23, 0.27, -1.23]]}, {"site": "O2", "mean": -1.26, "tensor": [[-1.22, -0.13, -0.28], [-0.17, -1.12, -0.09], [-0.14, -0.03, -1.43]]}, {"site": "O3", "mean": -1.62, "tensor": [[-1.39, 0.39, 0.22], [0.35, -1.96, -1.07], [0.01, -0.41, -1.5]]}, {"site": "O4", "mean": -1.46, "tensor": [[-1.53, 0.66, 0.52], [0.78, -1.71, -0.63], [0.3, -0.2, -1.15]]}], "infrared_active_frequencies_cm-1": [77, 82, 95, 107, 110, 122, 130, 150, 162, 166, 188, 193, 195, 207, 219, 258, 263, 297, 303, 325, 337, 342, 346, 364, 375, 474, 494, 577, 590, 594, 640, 732, 741, 748, 784, 786, 805, 838, 844, 912, 934, 1125, 1154, 1615, 1636, 3144, 3169, 3197, 3238, 3537, 3539], "permittivity_that_each_adds": [0.0, 0.17, 0.03, 0.03, 0.38, 0.01, 0.04, 0.12, 0.02, 0.04, 0.34, 0.1, 0.04, 0.1, 0.01, 0.08, 0.02, 0.22, 0.05, 0.09, 0.02, 0.04, 0.05, 0.0, 0.06, 0.23, 0.0, 0.17, 0.11, 0.0, 0.02, 0.18, 0.03, 0.06, 0.07, 0.09, 0.03, 0.04, 0.0, 0.0, 0.06, 0.02, 0.02, 0.01, 0.0, 0.04, 0.0, 0.01, 0.03, 0.01, 0.01], "other_optical_frequencies_cm-1": [63, 64, 83, 85, 114, 116, 134, 138, 159, 161, 210, 210, 224, 252, 273, 287, 315, 322, 322, 339, 367, 380, 477, 482, 577, 596, 604, 626, 730, 742, 750, 758, 778, 815, 842, 851, 921, 923, 1128, 1160, 1631, 1637, 3140, 3170, 3197, 3232, 3531, 3537], "highest_polar_longitudinal_frequency_cm-1": 3555}, "structure": {"cell": {"a": 7.065, "b": 6.8, "c": 8.376, "beta": 120.75}, "sites": [["Zn", "2a", 0, 0, 0], ["H", "4e", 0.1121, 0.2152, 0.3725], ["H", "4e", 0.2028, 0.1602, 0.5825], ["H", "4e", 0.495, 0.5279, 0.2634], ["Se", "4e", 0.3344, 0.7354, 0.3899], ["O", "4e", 0.0811, 0.679, 0.3454], ["O", "4e", 0.1963, 0.2332, 0.0016], ["O", "4e", 0.2891, 0.5682, 0.7534], ["O", "4e", 0.3455, 0.5441, 0.2455]], "relaxed_in": "r²SCAN+rVV10", "starting_structure": "a measured one from the Crystallography Open Database"}, "ground_state": {"method": "r²SCAN+rVV10", "program": "dft", "energy_above_hull_meV_per_atom": 0, "magnetic_order": "none"}, "notes_on_the_results": {"notes": ["Light that passes straight through the layers has indices of 1.708 and 1.729, which differ by 0.021.", "For a field straight across the layers the static permittivity is 5.99. Of the 3.28 that the ions add to the mean permittivity, 0.38 comes from the vibration at 110 cm⁻¹ (kinetic energy 46% Zn, 41% O and 12% Se) and 0.34 from that at 188 cm⁻¹ (59% Zn, 20% Se and 20% O). The lowest vibration that adds 0.1 or more is at 82 cm⁻¹ (40% O, 39% Se and 19% Zn), and adds 0.17. The polar vibrations' mean frequency, weighted by what each adds and taken over inverse squares, is 182 cm⁻¹.", "The lowest optical vibration's kinetic energy is 59% Se and 39% O, and the highest one's 94% H.", "The structure's symmetry forbids piezoelectricity.", "The remaining notes are on the crystal's structure and ground state.", "Its volume ends 5% smaller than in the measured structure from which it began. The calculation leaves out thermal and zero-point expansion."], "on_the_method": {"known_error": "In our tests against measurements, in r²SCAN, electronic permittivities of main-group and closed-shell compounds were typically 4% too high (65 crystals), and static ones under 20 were 4% off (85, mostly measured at room temperature), but no tested crystal was molecular or hydrogen-bonded."}}, "run_times": {"this_property": ["r²SCAN+rVV10 finite-difference Γ-point phonons with their ground state (34 atoms, 30 k-points): 3.5 min on 16 vCPUs (AMD EPYC).", "r²SCAN DFPT permittivity and Born charges with their ground state (34 atoms, 30 k-points, further k-points of its own for the field's response): 16 s on 16 vCPUs (AMD EPYC).", "Together these used 61 vCPU-minutes."]}}